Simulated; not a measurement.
{"material": "amorphous Ba₀.₈Ga₀.₂O₀.₈N₀.₂ on 3C-SiC", "family": "amorphous insulators on silicon, germanium and other cubic channels", "design": {"channel": "3C-SiC", "host": "Ba", "guest": "Ga", "share": 0.2, "nitrogen": 0.2}, "what": "one periodic stack of amorphous Ba₀.₈Ga₀.₂O₀.₈N₀.₂ and 3C-SiC(001), with two interfaces", "formula": "Ba32Ga8C60N12O46Si70", "method": "A stack is periodic, with two abrupt interfaces on 3C-SiC(001), and has no native oxide, interlayer, hydrogen or fixed charge. Both of the channel's faces end in Si. The insulator has just enough extra anions to take the electrons of the faces' cut bonds. The insulator was melted and quenched between the faces by the learned potential PET-MAD, with every mass set to 25 u, under restraints that keep the channel whole, its back bonds free of anions, the anions apart and the film unpolarised. Then r²SCAN relaxed it for up to about eight steps at one k-point, with the channel's inner planes held, and lined up the two sides by the potentials at their atoms. The insulator's edges are medians over 5 cells of the glass alone, which PET-MAD quenched and r²SCAN relaxed. They are from PBE0 with 1/ε∞ of exact exchange, in one snapshot of PET-MAD's zero-point and 300 K vibrations. The channel's edges are HSE06's at r²SCAN's lattice, with the valence edge raised as spin–orbit coupling raises r²SCAN's. The code is our DFT code, but for the channel's lattice and spin–orbit shift and the glass's ε∞, which are VASP's.", "check_against_measurements": {"summary": "This method failed its check, against internal photoemission from one group on 12 channels and photoemission from seven groups on silicon. Between channels, a change in the insulator's conduction edge over the channel's valence edge was 0.68 eV off (root mean square), where 0.5 was allowed and predicting no change gives 0.70. A change of insulator was 0.69 eV off for electrons, against 0.64, and 0.87 for holes, against 0.92. Without silica, both were about twice as far off as predicting no change. Against internal photoemission, the conduction edges of insulators other than silica lay 0.5 eV too low on silicon, on average, and 0.5 eV too high on germanium. Barriers for holes were 0.7 eV too high on average, and Al₂O₃'s and HfO₂'s on silicon 0.9 to 2.3 eV too high. Nine of the alloy channels weren't compared, SiGe among them. The channel's gap, which the barrier for electrons subtracts, is unchecked, as are the density, the permittivity and the bonds.", "properties": {}}, "caveats": ["The potential feels no long-range field, and it sets where the ions near the interface end up, and so the interface's dipole. Melting eight pairs again in r²SCAN moved their mean barriers by up to 0.7 eV, and the standard errors leave that out.", "A stack has a gap if r²SCAN gives it over 0.3 eV at its one k-point. The others are averaged in, and the mean is unsound if they are the majority.", "By our own rule, a cell is partly crystallised if its cations' strongest Bragg peak is over half a perfect crystal's. Glassy ones have 0.15 to 0.4 of it, and some lie between.", "The hybrid's gaps of these glasses can miss those of real films by about 2 eV either way. Silica's is 9.9 eV against a measured 8.9 (Afanas'ev and Stesmans, 2000)."], "this_stack": {"electron_barrier_ev": 0.245, "hole_barrier_ev": 0.06, "r2scan_gap_at_one_k_point_ev": 0.152}, "mean_of_all_stacks": {"electron_barrier_ev": 0.769, "hole_barrier_ev": -0.463, "percent_with_a_gap": 60.0}, "partly_crystallised": false, "strongest_bragg_peak_of_the_cations": 0.286, "mean_atom_of_the_channel_faces": {"bonds_to_insulator_anions": 2.0, "bonds_to_insulator_cations": 0.0, "bonds_along_the_face": 0.0, "share_with_under_four_bonds": 0.0}, "largest_force_left_ev_angstrom": 0.177, "quench_ps": 13.8, "structure_from_learned_potential": {"lattice_angstrom": [[8.708, 4.354, 0.0], [-4.354, 8.708, 0.0], [0.0, 0.0, 39.765]], "sites_fractional": [["Si", 0.9749, 0.9809, 0.3315], ["Si", 0.3309, 0.1201, 0.3337], ["Si", 0.1796, 0.3938, 0.3268], ["Si", 0.4691, 0.4937, 0.3292], ["Si", 0.4033, 0.7998, 0.3257], ["Si", 0.6846, 0.8972, 0.3266], ["Si", 0.6245, 0.2103, 0.3275], ["Si", 0.8993, 0.2999, 0.329], ["Si", 0.8292, 0.6206, 0.3301], ["Si", 0.1138, 0.7009, 0.3242], ["C", 0.2517, 0.2457, 0.3022], ["C", 0.351, 0.9584, 0.3036], ["C", 0.4484, 0.6467, 0.3007], ["C", 0.5495, 0.3558, 0.302], ["C", 0.6494, 0.0515, 0.3003], ["C", 0.7507, 0.7505, 0.3009], ["C", 0.8495, 0.4572, 0.3028], ["C", 0.9499, 0.1428, 0.3029], ["C", 0.0487, 0.8509, 0.3007], ["C", 0.1508, 0.5476, 0.299], ["Si", 0.1001, 0.1943, 0.275], ["Si", 0.1998, 0.9059, 0.2744], ["Si", 0.2996, 0.5983, 0.2724], ["Si", 0.3998, 0.2996, 0.2739], ["Si", 0.4998, 0.003, 0.2737], ["Si", 0.6012, 0.6966, 0.2736], ["Si", 0.7003, 0.4054, 0.2746], ["Si", 0.8019, 0.0989, 0.2738], ["Si", 0.9, 0.8005, 0.2728], ["Si", 0.9978, 0.5002, 0.2732], ["C", 0.15, 0.05, 0.2464], ["C", 0.45, 0.15, 0.2464], ["C", 0.35, 0.45, 0.2464], ["C", 0.65, 0.55, 0.2464], ["C", 0.55, 0.85, 0.2464], ["C", 0.85, 0.95, 0.2464], ["C", 0.75, 0.25, 0.2464], ["C", 0.05, 0.35, 0.2464], ["C", 0.95, 0.65, 0.2464], ["C", 0.25, 0.75, 0.2464], ["Si", 0.0, 0.0, 0.219], ["Si", 0.3, 0.1, 0.219], ["Si", 0.2, 0.4, 0.219], ["Si", 0.5, 0.5, 0.219], ["Si", 0.4, 0.8, 0.219], ["Si", 0.7, 0.9, 0.219], ["Si", 0.6, 0.2, 0.219], ["Si", 0.9, 0.3, 0.219], ["Si", 0.8, 0.6, 0.219], ["Si", 0.1, 0.7, 0.219], ["C", 0.25, 0.25, 0.1916], ["C", 0.35, 0.95, 0.1916], ["C", 0.45, 0.65, 0.1916], ["C", 0.55, 0.35, 0.1916], ["C", 0.65, 0.05, 0.1916], ["C", 0.75, 0.75, 0.1916], ["C", 0.85, 0.45, 0.1916], ["C", 0.95, 0.15, 0.1916], ["C", 0.05, 0.85, 0.1916], ["C", 0.15, 0.55, 0.1916], ["Si", 0.1, 0.2, 0.1642], ["Si", 0.2, 0.9, 0.1642], ["Si", 0.3, 0.6, 0.1642], ["Si", 0.4, 0.3, 0.1642], ["Si", 0.5, 1.0, 0.1642], ["Si", 0.6, 0.7, 0.1642], ["Si", 0.7, 0.4, 0.1642], ["Si", 0.8, 0.1, 0.1642], ["Si", 0.9, 0.8, 0.1642], ["Si", 1.0, 0.5, 0.1642], ["C", 0.15, 0.05, 0.1369], ["C", 0.45, 0.15, 0.1369], ["C", 0.35, 0.45, 0.1369], ["C", 0.65, 0.55, 0.1369], ["C", 0.55, 0.85, 0.1369], ["C", 0.85, 0.95, 0.1369], ["C", 0.75, 0.25, 0.1369], ["C", 0.05, 0.35, 0.1369], ["C", 0.95, 0.65, 0.1369], ["C", 0.25, 0.75, 0.1369], ["Si", 0.0, 0.0, 0.1095], ["Si", 0.3, 0.1, 0.1095], ["Si", 0.2, 0.4, 0.1095], ["Si", 0.5, 0.5, 0.1095], ["Si", 0.4, 0.8, 0.1095], ["Si", 0.7, 0.9, 0.1095], ["Si", 0.6, 0.2, 0.1095], ["Si", 0.9, 0.3, 0.1095], ["Si", 0.8, 0.6, 0.1095], ["Si", 0.1, 0.7, 0.1095], ["C", 0.25, 0.25, 0.0821], ["C", 0.35, 0.95, 0.0821], ["C", 0.45, 0.65, 0.0821], ["C", 0.55, 0.35, 0.0821], ["C", 0.65, 0.05, 0.0821], ["C", 0.75, 0.75, 0.0821], ["C", 0.85, 0.45, 0.0821], ["C", 0.95, 0.15, 0.0821], ["C", 0.05, 0.85, 0.0821], ["C", 0.15, 0.55, 0.0821], ["Si", 0.1014, 0.2013, 0.0547], ["Si", 0.1981, 0.8983, 0.0552], ["Si", 0.2958, 0.5973, 0.0535], ["Si", 0.3993, 0.2976, 0.0549], ["Si", 0.502, 0.9952, 0.0562], ["Si", 0.6002, 0.6982, 0.0555], ["Si", 0.7007, 0.4006, 0.0553], ["Si", 0.7997, 0.1024, 0.0556], ["Si", 0.8999, 0.8033, 0.055], ["Si", 0.0038, 0.5032, 0.0533], ["C", 0.1486, 0.0487, 0.0287], ["C", 0.4537, 0.1429, 0.0293], ["C", 0.3477, 0.4437, 0.0247], ["C", 0.6508, 0.5492, 0.027], ["C", 0.5494, 0.8454, 0.028], ["C", 0.8486, 0.9561, 0.0279], ["C", 0.7517, 0.2531, 0.0276], ["C", 0.0565, 0.3526, 0.0249], ["C", 0.9503, 0.658, 0.026], ["C", 0.2442, 0.7483, 0.0262], ["Si", 0.9934, 0.0242, 0.0002], ["Si", 0.3096, 0.0694, 0.0036], ["Si", 0.2119, 0.3673, 0.9942], ["Si", 0.5014, 0.4967, 0.001], ["Si", 0.3972, 0.7942, 0.0009], ["Si", 0.7002, 0.9, 0.0031], ["Si", 0.5993, 0.1969, 0.0037], ["Si", 0.9027, 0.3027, 0.9999], ["Si", 0.8002, 0.6045, 0.0009], ["Si", 0.0882, 0.7332, 0.9963], ["O", 0.6448, 0.2666, 0.5073], ["Ga", 0.59, 0.6942, 0.3832], ["O", 0.7458, 0.7548, 0.9806], ["N", 0.1703, 0.7259, 0.4456], ["O", 0.9648, 0.0329, 0.6243], ["O", 0.3074, 0.2792, 0.5719], ["Ba", 0.2292, 0.1621, 0.9229], ["Ba", 0.6503, 0.8397, 0.5566], ["O", 0.4547, 0.0966, 0.4502], ["N", 0.5419, 0.8423, 0.352], ["Ba", 0.007, 0.5129, 0.9201], ["Ga", 0.9851, 0.4663, 0.5109], ["O", 0.4906, 0.116, 0.9041], ["O", 0.5007, 0.6564, 0.5249], ["Ga", 0.9178, 0.5592, 0.5901], ["N", 0.0427, 0.3503, 0.3514], ["O", 0.7594, 0.6386, 0.367], ["Ba", 0.3178, 0.0109, 0.5683], ["O", 0.5154, 0.6111, 0.7564], ["Ga", 0.5741, 0.1081, 0.4861], ["O", 0.549, 0.3044, 0.6377], ["O", 0.7947, 0.4123, 0.595], ["Ba", 0.9988, 0.2482, 0.5844], ["Ba", 0.3944, 0.8124, 0.4816], ["Ba", 0.2944, 0.5485, 0.5537], ["Ba", 0.7146, 0.099, 0.6416], ["O", 0.4895, 0.0183, 0.5216], ["Ga", 0.1436, 0.5447, 0.4559], ["Ba", 0.2791, 0.8735, 0.401], ["Ba", 0.4516, 0.4834, 0.9018], ["O", 0.819, 0.9426, 0.3488], ["Ba", 0.1551, 0.4075, 0.8206], ["N", 0.5098, 0.9706, 0.7955], ["O", 0.6705, 0.3388, 0.4288], ["N", 0.0861, 0.5101, 0.6125], ["O", 0.1981, 0.4065, 0.9547], ["N", 0.76, 0.2524, 0.3528], ["O", 0.2421, 0.3336, 0.8737], ["Ba", 0.4168, 0.3453, 0.4064], ["O", 0.9278, 0.5476, 0.4701], ["Ba", 0.5609, 0.3672, 0.7728], ["O", 0.6486, 0.0489, 0.9818], ["O", 0.0381, 0.8845, 0.9803], ["Ba", 0.8709, 0.4745, 0.4059], ["Ga", 0.7516, 0.4321, 0.8488], ["Ba", 1.0, 0.8761, 0.5711], ["Ba", 0.9396, 0.8258, 0.658], ["N", 0.3558, 0.936, 0.9775], ["O", 0.4478, 0.7136, 0.8806], ["O", 0.8099, 0.0688, 0.5527], ["Ba", 0.3073, 0.6304, 0.7223], ["O", 0.1542, 0.9418, 0.5178], ["Ga", 0.2133, 0.6337, 0.6289], ["O", 0.2694, 0.1277, 0.3716], ["O", 0.5323, 0.5261, 0.3658], ["Ba", 0.6748, 0.09, 0.4088], ["O", 0.2714, 0.2105, 0.9836], ["O", 0.5537, 0.3429, 0.9803], ["O", 0.1787, 0.4901, 0.5015], ["O", 0.4542, 0.6439, 0.9799], ["O", 0.5436, 0.9878, 0.6021], ["O", 0.4889, 0.1633, 0.3495], ["O", 0.8492, 0.4565, 0.9796], ["O", 0.7598, 0.0454, 0.4771], ["Ba", 0.4433, 0.1823, 0.8438], ["O", 0.3207, 0.4398, 0.3466], ["O", 0.5539, 0.7165, 0.427], ["O", 0.9842, 0.6554, 0.3471], ["Ba", 0.6236, 0.8431, 0.7361], ["N", 0.5492, 0.0707, 0.7805], ["Ba", 0.0569, 0.1843, 0.4001], ["Ba", 0.2224, 0.2124, 0.4956], ["O", 0.3785, 0.8753, 0.7176], ["O", 0.8234, 0.7137, 0.6061], ["Ba", 0.9767, 0.8194, 0.4815], ["Ba", 0.4303, 0.8669, 0.6524], ["Ba", 0.5905, 0.248, 0.5699], ["O", 0.1041, 0.6482, 0.9631], ["O", 0.3048, 0.2733, 0.7845], ["Ba", 0.5174, 0.8727, 0.9247], ["O", 0.2577, 0.7448, 0.3454], ["N", 0.945, 0.1635, 0.9754], ["O", 0.9484, 0.6048, 0.5434], ["O", 0.754, 0.4274, 0.897], ["Ba", 0.5264, 0.7027, 0.8232], ["Ba", 0.7176, 0.2126, 0.9258], ["Ba", 0.3018, 0.3231, 0.638], ["O", 0.6986, 0.8746, 0.6776], ["Ba", 0.2703, 0.0592, 0.7506], ["O", 0.1695, 0.375, 0.4361], ["Ba", 0.648, 0.5281, 0.6423], ["Ba", 0.654, 0.5023, 0.479], ["N", 0.5638, 0.4255, 0.837], ["Ga", 0.8226, 0.1677, 0.5122], ["N", 0.3631, 0.5911, 0.656], ["O", 0.2233, 0.8037, 0.6078], ["O", 0.0612, 0.9723, 0.3655], ["N", 0.9758, 0.2779, 0.5168]]}, "structure_after_r2scan": {"lattice_angstrom": [[8.708, 4.354, 0.0], [-4.354, 8.708, 0.0], [0.0, 0.0, 39.765]], "sites_fractional": [["Si", 0.9761, 0.9794, 0.3314], ["Si", 0.3285, 0.1186, 0.3337], ["Si", 0.1801, 0.3941, 0.3271], ["Si", 0.471, 0.4927, 0.3292], ["Si", 0.4023, 0.8012, 0.3254], ["Si", 0.6856, 0.8979, 0.3261], ["Si", 0.6234, 0.2095, 0.3276], ["Si", 0.8995, 0.2993, 0.329], ["Si", 0.8292, 0.622, 0.3303], ["Si", 0.1137, 0.7014, 0.3243], ["C", 0.2514, 0.2459, 0.3023], ["C", 0.3499, 0.9589, 0.3031], ["C", 0.4487, 0.6466, 0.3007], ["C", 0.55, 0.3552, 0.3019], ["C", 0.6495, 0.0524, 0.3001], ["C", 0.7509, 0.7503, 0.3007], ["C", 0.8492, 0.4575, 0.3029], ["C", 0.9503, 0.1423, 0.3029], ["C", 0.0489, 0.8506, 0.3004], ["C", 0.1512, 0.5478, 0.2991], ["Si", 0.1002, 0.1944, 0.2751], ["Si", 0.1997, 0.9056, 0.2744], ["Si", 0.2998, 0.598, 0.2727], ["Si", 0.3998, 0.2996, 0.2742], ["Si", 0.4995, 0.0034, 0.2738], ["Si", 0.6012, 0.6965, 0.2737], ["Si", 0.7005, 0.4054, 0.2748], ["Si", 0.8021, 0.0987, 0.2739], ["Si", 0.9003, 0.8004, 0.2729], ["Si", 0.998, 0.5007, 0.2736], ["C", 0.15, 0.05, 0.2464], ["C", 0.45, 0.15, 0.2464], ["C", 0.35, 0.45, 0.2464], ["C", 0.65, 0.55, 0.2464], ["C", 0.55, 0.85, 0.2464], ["C", 0.85, 0.95, 0.2464], ["C", 0.75, 0.25, 0.2464], ["C", 0.05, 0.35, 0.2464], ["C", 0.95, 0.65, 0.2464], ["C", 0.25, 0.75, 0.2464], ["Si", 0.0, 0.0, 0.219], ["Si", 0.3, 0.1, 0.219], ["Si", 0.2, 0.4, 0.219], ["Si", 0.5, 0.5, 0.219], ["Si", 0.4, 0.8, 0.219], ["Si", 0.7, 0.9, 0.219], ["Si", 0.6, 0.2, 0.219], ["Si", 0.9, 0.3, 0.219], ["Si", 0.8, 0.6, 0.219], ["Si", 0.1, 0.7, 0.219], ["C", 0.25, 0.25, 0.1916], ["C", 0.35, 0.95, 0.1916], ["C", 0.45, 0.65, 0.1916], ["C", 0.55, 0.35, 0.1916], ["C", 0.65, 0.05, 0.1916], ["C", 0.75, 0.75, 0.1916], ["C", 0.85, 0.45, 0.1916], ["C", 0.95, 0.15, 0.1916], ["C", 0.05, 0.85, 0.1916], ["C", 0.15, 0.55, 0.1916], ["Si", 0.1, 0.2, 0.1642], ["Si", 0.2, 0.9, 0.1642], ["Si", 0.3, 0.6, 0.1642], ["Si", 0.4, 0.3, 0.1642], ["Si", 0.5, 1.0, 0.1642], ["Si", 0.6, 0.7, 0.1642], ["Si", 0.7, 0.4, 0.1642], ["Si", 0.8, 0.1, 0.1642], ["Si", 0.9, 0.8, 0.1642], ["Si", 1.0, 0.5, 0.1642], ["C", 0.15, 0.05, 0.1369], ["C", 0.45, 0.15, 0.1369], ["C", 0.35, 0.45, 0.1369], ["C", 0.65, 0.55, 0.1369], ["C", 0.55, 0.85, 0.1369], ["C", 0.85, 0.95, 0.1369], ["C", 0.75, 0.25, 0.1369], ["C", 0.05, 0.35, 0.1369], ["C", 0.95, 0.65, 0.1369], ["C", 0.25, 0.75, 0.1369], ["Si", 0.0, 0.0, 0.1095], ["Si", 0.3, 0.1, 0.1095], ["Si", 0.2, 0.4, 0.1095], ["Si", 0.5, 0.5, 0.1095], ["Si", 0.4, 0.8, 0.1095], ["Si", 0.7, 0.9, 0.1095], ["Si", 0.6, 0.2, 0.1095], ["Si", 0.9, 0.3, 0.1095], ["Si", 0.8, 0.6, 0.1095], ["Si", 0.1, 0.7, 0.1095], ["C", 0.25, 0.25, 0.0821], ["C", 0.35, 0.95, 0.0821], ["C", 0.45, 0.65, 0.0821], ["C", 0.55, 0.35, 0.0821], ["C", 0.65, 0.05, 0.0821], ["C", 0.75, 0.75, 0.0821], ["C", 0.85, 0.45, 0.0821], ["C", 0.95, 0.15, 0.0821], ["C", 0.05, 0.85, 0.0821], ["C", 0.15, 0.55, 0.0821], ["Si", 0.1019, 0.2014, 0.0544], ["Si", 0.1976, 0.8978, 0.0549], ["Si", 0.2956, 0.597, 0.0534], ["Si", 0.3993, 0.2973, 0.0547], ["Si", 0.5022, 0.9958, 0.0559], ["Si", 0.6002, 0.6985, 0.0553], ["Si", 0.7006, 0.4005, 0.0551], ["Si", 0.7993, 0.1026, 0.0553], ["Si", 0.9, 0.8032, 0.0549], ["Si", 0.0038, 0.5029, 0.0531], ["C", 0.1489, 0.0484, 0.0288], ["C", 0.4541, 0.1432, 0.0292], ["C", 0.3476, 0.4436, 0.025], ["C", 0.6505, 0.5495, 0.0271], ["C", 0.5494, 0.8457, 0.028], ["C", 0.8486, 0.9556, 0.028], ["C", 0.7509, 0.253, 0.0274], ["C", 0.0566, 0.3527, 0.0248], ["C", 0.9498, 0.658, 0.0263], ["C", 0.2431, 0.747, 0.0262], ["Si", 0.9939, 0.0226, 0.0004], ["Si", 0.3098, 0.0702, 0.0036], ["Si", 0.2129, 0.3677, 0.994], ["Si", 0.501, 0.4964, 0.0013], ["Si", 0.3959, 0.7945, 0.0012], ["Si", 0.7002, 0.9006, 0.0031], ["Si", 0.5988, 0.1979, 0.0031], ["Si", 0.9023, 0.3024, 0.9999], ["Si", 0.8001, 0.6046, 0.0012], ["Si", 0.0865, 0.7312, 0.9962], ["O", 0.6313, 0.2144, 0.5094], ["Ga", 0.5864, 0.6963, 0.3811], ["O", 0.7455, 0.7546, 0.9808], ["N", 0.1682, 0.6978, 0.4445], ["O", 0.9265, 0.9985, 0.6226], ["O", 0.2987, 0.2179, 0.5695], ["Ba", 0.2298, 0.1363, 0.9238], ["Ba", 0.6499, 0.7885, 0.5587], ["O", 0.44, 0.0598, 0.4521], ["N", 0.5423, 0.8447, 0.3506], ["Ba", 0.0036, 0.4985, 0.9214], ["Ga", 0.9824, 0.4357, 0.5096], ["O", 0.4963, 0.0942, 0.9064], ["O", 0.5055, 0.6058, 0.5258], ["Ga", 0.9134, 0.5163, 0.5871], ["N", 0.0429, 0.3494, 0.3513], ["O", 0.7598, 0.644, 0.3674], ["Ba", 0.3183, 0.9586, 0.5682], ["O", 0.5069, 0.5679, 0.7573], ["Ga", 0.5651, 0.0582, 0.487], ["O", 0.5412, 0.2666, 0.6365], ["O", 0.7961, 0.3671, 0.594], ["Ba", 0.9939, 0.2006, 0.5825], ["Ba", 0.3893, 0.7611, 0.482], ["Ba", 0.3078, 0.4765, 0.5535], ["Ba", 0.703, 0.0627, 0.6503], ["O", 0.4938, 0.9559, 0.5216], ["Ga", 0.1338, 0.5176, 0.455], ["Ba", 0.2775, 0.8654, 0.4034], ["Ba", 0.4562, 0.4447, 0.9062], ["O", 0.8197, 0.9421, 0.3484], ["Ba", 0.1395, 0.348, 0.8206], ["N", 0.5507, 0.9281, 0.7988], ["O", 0.6506, 0.3203, 0.4309], ["N", 0.0944, 0.4769, 0.604], ["O", 0.2035, 0.4076, 0.9546], ["N", 0.7592, 0.252, 0.3527], ["O", 0.2401, 0.294, 0.8736], ["Ba", 0.4085, 0.3389, 0.4062], ["O", 0.9284, 0.5148, 0.4676], ["Ba", 0.5687, 0.3292, 0.7736], ["O", 0.6494, 0.0488, 0.9819], ["O", 0.0381, 0.8836, 0.9802], ["Ba", 0.8369, 0.4544, 0.4047], ["Ga", 0.7525, 0.3932, 0.8542], ["Ba", 0.9938, 0.8344, 0.5701], ["Ba", 0.9331, 0.7875, 0.6561], ["N", 0.3546, 0.9359, 0.9779], ["O", 0.4527, 0.6781, 0.8848], ["O", 0.8149, 0.0114, 0.547], ["Ba", 0.3057, 0.5877, 0.7219], ["O", 0.148, 0.9126, 0.517], ["Ga", 0.206, 0.6016, 0.6261], ["O", 0.2672, 0.124, 0.3715], ["O", 0.5372, 0.522, 0.3659], ["Ba", 0.6549, 0.0638, 0.4098], ["O", 0.2705, 0.2103, 0.9835], ["O", 0.5517, 0.3446, 0.9808], ["O", 0.1721, 0.4676, 0.5021], ["O", 0.454, 0.6434, 0.9805], ["O", 0.5413, 0.9472, 0.604], ["O", 0.4868, 0.1622, 0.3491], ["O", 0.8493, 0.4574, 0.9806], ["O", 0.7521, 0.014, 0.4729], ["Ba", 0.4476, 0.1501, 0.8451], ["O", 0.3219, 0.4409, 0.3465], ["O", 0.5369, 0.7355, 0.4232], ["O", 0.9836, 0.656, 0.3468], ["Ba", 0.6292, 0.7905, 0.7376], ["N", 0.5833, 0.0346, 0.7868], ["Ba", 0.0483, 0.1772, 0.3999], ["Ba", 0.2163, 0.1695, 0.4958], ["O", 0.3794, 0.8338, 0.7204], ["O", 0.8229, 0.6665, 0.6059], ["Ba", 0.9687, 0.7892, 0.4805], ["Ba", 0.423, 0.8299, 0.6547], ["Ba", 0.5987, 0.1851, 0.5733], ["O", 0.0974, 0.6465, 0.9627], ["O", 0.3159, 0.2224, 0.7877], ["Ba", 0.5183, 0.8452, 0.9257], ["O", 0.2578, 0.7463, 0.3453], ["N", 0.9459, 0.1623, 0.9758], ["O", 0.9165, 0.5706, 0.54], ["O", 0.7422, 0.4019, 0.9026], ["Ba", 0.4985, 0.656, 0.8253], ["Ba", 0.739, 0.1691, 0.9229], ["Ba", 0.2965, 0.2881, 0.6375], ["O", 0.6857, 0.8151, 0.677], ["Ba", 0.2657, 0.019, 0.7524], ["O", 0.1738, 0.3466, 0.4375], ["Ba", 0.6452, 0.4944, 0.6413], ["Ba", 0.6656, 0.4509, 0.4874], ["N", 0.5722, 0.395, 0.8379], ["Ga", 0.817, 0.1261, 0.5096], ["N", 0.3586, 0.5551, 0.6519], ["O", 0.1929, 0.7865, 0.6151], ["O", 0.0619, 0.9679, 0.3654], ["N", 0.9622, 0.2471, 0.5141]]}, "definitions": "The barrier for holes is the channel's valence edge less the insulator's, and that for electrons is the insulator's conduction edge less the channel's. By our own rule, the glass's valence edge passes over one filled level for every 20 anions, which in oxides usually puts it 0.2 to 0.7 eV under the highest, and with nitrogen can put it further. Its conduction edge passes over up to as many empty levels that are spread over fewer than ten atoms.", "run_times": ["r²SCAN and HSE06 on the channel's crystal in our DFT code (8 atoms): 9 s on 16 vCPUs (AMD EPYC).", "melt, quench and vibrations of the glass with PET-MAD, 6 runs (100 atoms): 781 to 1,252 s each on 4 vCPUs (Intel Xeon).", "r²SCAN relaxation of the glass in our DFT code, 5 runs (100 atoms): 362 to 1,220 s each on 16 vCPUs (AMD EPYC, Intel Xeon).", "levels of the glass in our DFT code, once with HSE06 and twice with dielectric-dependent PBE0, 5 runs (100 atoms): 340 to 682 s each on 16 vCPUs (AMD EPYC, Intel Xeon).", "r²SCAN relaxation of the glass in our DFT code, with no result: 716 s on 16 vCPUs (Intel Xeon).", "melt and quench of the insulator on the channel with PET-MAD, 10 runs (228 atoms): 716 to 1,786 s each on 16 vCPUs (AMD EPYC, Intel Xeon).", "r²SCAN relaxation of the stack in our DFT code, 10 runs (228 atoms): 194 to 569 s each on 16 vCPUs (Intel Xeon)."]}